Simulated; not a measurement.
{"material": "LaScO₃/PbHf₀.₅Ti₀.₅O₃ on PbHf₀.₅Ti₀.₅O₃(001)", "family": "junctions of perovskite oxides", "design": {"substrate": "PbHf0.5Ti0.5O3", "face": "001", "first": "LaScO3", "second": "PbHf0.5Ti0.5O3"}, "junction": "LaScO₃/PbHf₀.₅Ti₀.₅O₃ on PbHf₀.₅Ti₀.₅O₃(001)", "structure": "perovskite", "substrate": "PbHf₀.₅Ti₀.₅O₃", "face": "(001)", "method": {"program": "dft", "version": "0.2.0 for most permittivities and relaxations of superlattices", "settings": "PAW at 520 eV. Each layer is relaxed in r²SCAN as a strained bulk crystal. Its band edges are those of a dielectric-dependent hybrid, which is PBE0 with its share of exact exchange set once to the inverse of the layer's electronic permittivity in r²SCAN. r²SCAN adds the shifts from a finer k-mesh and from spin–orbit coupling. The potentials at the atoms of an r²SCAN superlattice line up the two layers, whose middles are held while the interfaces relax, and the barriers are the mean of its two interfaces'."}, "check_against_measurements": {"summary": "The barrier for holes was compared with five measured junctions (Schafranek et al., 2011; Treske et al., 2015; Baniecki et al., 2017; Kim et al., 2019; Hoffmann et al., 2026), which are too few for a verdict. Two of the five are photoemission values that their authors think 0.3 and 0.4 eV too small, and two more junctions were left out since laboratories disagree. Its mean error was 0.58 eV in a value, more than the measured values' mean size of 0.34 eV, and 0.43 eV in a change between two junctions, which beats predicting no change (0.73 eV) only through one of the five. Two barriers calculated as 1.1 eV were measured as 0.16 and 0.30 eV, and one calculated as −0.54 eV as 0.15 eV. HSE06, which hadn't been chosen beforehand, did better on the same five, with 0.37 eV in a value and 0.16 eV in a change. The barrier for electrons did worse than predicting no change, with a mean error of 1.2 eV on six junctions, whose values were derived from valence offsets and gaps, or from tunnelling fits that their authors call underestimates (Kim et al., 2017 and 2019; Cho et al., 2021). Alloys and the gaps are unchecked.", "properties": {"barrier for holes": {"bar": "missed, with too few cases, an error in a change of 0.43 eV, against a bar of 0.35 and 0.73 for predicting no change, and an error in a value of 0.58 eV, against a bar of 0.17", "least_change_taken_as_resolved": "0.75 eV"}}, "failed": {"barrier for electrons": "an error in a change of 0.83 eV, against a bar of 0.13 and 0.27 for predicting no change"}}, "warnings": "An alloy is one small ordered cell, the interfaces are undoped, and the atoms don't vibrate. Whether a layer could be grown, or would relax its strain, separate or take another structure, is untested. Each bulk layer keeps a centre of inversion, so a ferroelectric is calculated unpolarised. The superlattice's free planes can polarise. In five junctions with a titanate, barring their moves in the plane changed the r²SCAN line-up by up to 0.05 eV. Relaxed in the DFT code's r²SCAN, eleven alloys' lattice constants lay from 0.1% below to 0.8% above the interpolated ones, so an alloy's strains can be out by that much. Two B cations in equal amounts are in rock-salt order, whose gap may be far from a random alloy's. The layers share an AO plane at one interface and a BO₂ plane at the other, and the barriers are the mean of the two. Those planes leave no charge even where the cations' valences differ, so any electron gas is left out.", "definitions": "The barrier for electrons is the second layer's conduction edge less the first's, and that for holes is the first's valence edge less the second's. Of the four methods, the last is the result, and the only one that the check against measurements speaks of. The substrate only sets the lattice in the plane. Strain is positive under tension, against a lattice that in an alloy is interpolated linearly between calculated ones.", "barriers_from_the_first_layer_into_the_second_eV": {"r²SCAN": {"electrons": -1.527, "holes": -0.42}, "HSE06": {"electrons": -1.703, "holes": -0.707}, "dielectric-dependent hybrid": {"electrons": -1.904, "holes": -0.955}, "that hybrid with spin–orbit coupling": {"electrons": -1.963, "holes": -0.939}}, "calculated_alignment": "straddling (type I)", "layers": [{"material": "LaScO₃", "is_an_ordered_model_of_an_alloy": false, "strains_along_the_cell_vectors_in_the_plane_percent": [-0.77, -0.77], "principal_strains_in_the_plane_percent": [-0.77, -0.77], "strain_along_the_growth_percent": 0.53, "mean_bonds_A": {"Sc–O": 2.097}, "mean_B_O_B_angles_degrees": {"in the plane": 149.0, "across the plane": 148.5}, "electronic_permittivity_r2scan": 4.64, "share_of_exact_exchange": 0.215, "orbitals_of_the_edges_r2scan": {"valence": {"O 2p": 0.96, "La 5p": 0.011, "La 5d": 0.019, "La 4f": 0.006}, "conduction": {"O 2p": 0.023, "Sc 3d": 0.63, "La 5d": 0.103, "La 4f": 0.243}}, "gap_eV": {"r²SCAN": 4.459, "HSE06": 5.796, "dielectric-dependent hybrid": 6.182, "that hybrid with spin–orbit coupling": 6.181}, "structure_before_relaxing_A": {"symbols": ["O", "O", "O", "O", "O", "O", "O", "O", "O", "O", "O", "O", "Sc", "Sc", "Sc", "Sc", "La", "La", "La", "La"], "cell": [[5.689, 0.0, 0.0], [0.0, 5.689, 0.0], [0.0, 0.0, 8.144563]], "positions": [[1.280025, 1.564475, -0.203631], [4.124525, 1.280025, 0.203631], [1.564475, 4.408975, -0.203631], [4.408975, 4.124525, 0.203631], [0.284426, 0.0, 2.036141], [2.560074, 2.8445, 2.036141], [1.280025, 1.564475, 4.275913], [4.124525, 1.280025, 3.86865], [1.564475, 4.408975, 4.275913], [4.408975, 4.124525, 3.86865], [-0.284426, 0.0, 6.108422], [3.128926, 2.8445, 6.108422], [0.0, 0.0, 0.0], [2.8445, 2.8445, 0.0], [0.0, 0.0, 4.072281], [2.8445, 2.8445, 4.072281], [2.8445, 0.0, 2.036141], [0.0, 2.8445, 2.036141], [2.8445, 0.0, 6.108422], [0.0, 2.8445, 6.108422]]}, "structure_after_relaxing_A": {"symbols": ["O", "O", "O", "O", "O", "O", "O", "O", "O", "O", "O", "O", "Sc", "Sc", "Sc", "Sc", "La", "La", "La", "La"], "cell": [[5.689, 0.0, 0.0], [0.0, 5.689, 0.0], [0.0, 0.0, 8.149758]], "positions": [[1.169606, 1.680081, 7.72493], [4.014106, 1.164419, 0.424828], [1.674894, 4.524581, 7.72493], [4.519394, 4.008919, 0.424828], [0.549818, 0.163885, 2.037439], [2.294682, 3.008385, 2.037439], [1.169606, 1.680081, 4.499707], [4.014106, 1.164419, 3.650051], [1.674894, 4.524581, 4.499707], [4.519394, 4.008919, 3.650051], [5.139182, -0.163885, 6.112318], [3.394318, 2.680615, 6.112318], [0.0, -0.0, 0.0], [2.8445, 2.8445, 0.0], [0.0, -0.0, 4.074879], [2.8445, 2.8445, 4.074879], [2.901801, -0.222964, 2.037439], [-0.057301, 2.621536, 2.037439], [2.787199, 0.222964, 6.112318], [0.057301, 3.067464, 6.112318]]}}, {"material": "PbHf₀.₅Ti₀.₅O₃", "is_an_ordered_model_of_an_alloy": true, "strains_along_the_cell_vectors_in_the_plane_percent": [0.0, 0.0], "principal_strains_in_the_plane_percent": [0.0, 0.0], "strain_along_the_growth_percent": -0.2, "mean_bonds_A": {"Hf–O": 2.081, "Ti–O": 1.972}, "mean_B_O_B_angles_degrees": {"in the plane": 166.1, "across the plane": 164.0}, "electronic_permittivity_r2scan": 6.59, "share_of_exact_exchange": 0.152, "orbitals_of_the_edges_r2scan": {"valence": {"O 2p": 0.756, "Pb 6s": 0.239}, "conduction": {"O 2p": 0.011, "Hf 5d": 0.171, "Ti 3d": 0.789, "Pb 6p": 0.027}}, "gap_eV": {"r²SCAN": 2.512, "HSE06": 3.386, "dielectric-dependent hybrid": 3.323, "that hybrid with spin–orbit coupling": 3.279}, "structure_before_relaxing_A": {"symbols": ["O", "O", "O", "O", "O", "O", "O", "O", "O", "O", "O", "O", "Hf", "Ti", "Ti", "Hf", "Pb", "Pb", "Pb", "Pb"], "cell": [[5.689, 0.0, 0.0], [0.0, 5.689, 0.0], [0.0, 0.0, 8.046]], "positions": [[1.280025, 1.564475, -0.201137], [4.124525, 1.280025, 0.201137], [1.564475, 4.408975, -0.201137], [4.408975, 4.124525, 0.201137], [0.284469, 0.0, 2.0115], [2.560031, 2.8445, 2.0115], [1.280025, 1.564475, 4.224137], [4.124525, 1.280025, 3.821863], [1.564475, 4.408975, 4.224137], [4.408975, 4.124525, 3.821863], [-0.284469, 0.0, 6.0345], [3.128969, 2.8445, 6.0345], [0.0, 0.0, 0.0], [2.8445, 2.8445, 0.0], [0.0, 0.0, 4.023], [2.8445, 2.8445, 4.023], [2.8445, 0.0, 2.0115], [0.0, 2.8445, 2.0115], [2.8445, 0.0, 6.0345], [0.0, 2.8445, 6.0345]]}, "structure_after_relaxing_A": {"symbols": ["O", "O", "O", "O", "O", "O", "O", "O", "O", "O", "O", "O", "Hf", "Ti", "Ti", "Hf", "Pb", "Pb", "Pb", "Pb"], "cell": [[5.689, 0.0, 0.0], [0.0, 5.689, 0.0], [-0.022553, 0.0, 8.030297]], "positions": [[1.36097, 1.538021, 7.811075], [4.144676, 1.37769, 0.215646], [1.521771, 4.31131, 7.81465], [4.305477, 4.150979, 0.219222], [0.275411, 0.010045, 2.063815], [2.557813, 2.854545, 1.951334], [1.288899, 1.46681, 4.230794], [4.216746, 1.306479, 3.795927], [1.449701, 4.382521, 4.23437], [4.377548, 4.22219, 3.799502], [5.391036, -0.010045, 5.966482], [3.108635, 2.834455, 6.078963], [0.0, -0.0, -0.0], [2.8445, 2.8445, -0.0], [-0.011276, -0.0, 4.015148], [2.833224, 2.8445, 4.015148], [2.873501, -0.025236, 2.003128], [-0.040278, 2.819264, 2.01202], [2.792946, 0.025236, 6.027168], [0.017725, 2.869736, 6.018277]]}}], "superlattice": {"thicknesses_A": {"LaScO₃": 22.4, "PbHf₀.₅Ti₀.₅O₃": 26.1}, "atoms_held": [1, 3, 6, 8, 11, 14, 17, 20, 23, 26, 29, 31, 34, 36, 39, 42, 45, 48, 51, 53, 56, 59, 63, 66, 70, 73, 76, 79, 82, 85, 89, 92, 95, 98, 102, 105, 108, 111, 115, 118], "structure_before_relaxing_A": {"symbols": ["O", "O", "O", "O", "O", "O", "O", "O", "O", "O", "O", "O", "O", "O", "O", "O", "O", "O", "O", "O", "O", "O", "O", "O", "O", "O", "O", "O", "O", "O", "O", "O", "O", "Sc", "Sc", "Sc", "Sc", "Sc", "Sc", "Sc", "Sc", "Sc", "Sc", "Sc", "La", "La", "La", "La", "La", "La", "La", "La", "La", "La", "La", "O", "O", "O", "O", "O", "O", "O", "O", "O", "O", "O", "O", "O", "O", "O", "O", "O", "O", "O", "O", "O", "O", "O", "O", "O", "O", "O", "O", "O", "O", "O", "O", "O", "O", "O", "O", "O", "O", "O", "Hf", "Hf", "Hf", "Ti", "Ti", "Ti", "Ti", "Ti", "Ti", "Ti", "Hf", "Hf", "Hf", "Pb", "Pb", "Pb", "Pb", "Pb", "Pb", "Pb", "Pb", "Pb", "Pb", "Pb", "Pb", "Pb"], "cell": [[5.689, 0.0, 0.0], [0.0, 5.689, 0.0], [-0.073297, 0.0, 48.5103]], "positions": [[1.096309, 1.680081, 48.085472], [1.169606, 1.680081, 7.72493], [1.169606, 1.680081, 15.874688], [4.014106, 1.164419, 8.574586], [4.014106, 1.164419, 16.724344], [1.601597, 4.524581, 48.085472], [1.674894, 4.524581, 7.72493], [1.674894, 4.524581, 15.874688], [4.519394, 4.008919, 8.574586], [4.519394, 4.008919, 16.724344], [0.549818, 0.163885, 2.037439], [0.549818, 0.163885, 10.187197], [0.549818, 0.163885, 18.336955], [2.294682, 3.008385, 2.037439], [2.294682, 3.008385, 10.187197], [2.294682, 3.008385, 18.336955], [1.169606, 1.680081, 4.499707], [1.169606, 1.680081, 12.649465], [1.169606, 1.680081, 20.799223], [4.014106, 1.164419, 3.650051], [4.014106, 1.164419, 11.799809], [4.014106, 1.164419, 19.949567], [1.674894, 4.524581, 4.499707], [1.674894, 4.524581, 12.649465], [1.674894, 4.524581, 20.799223], [4.519394, 4.008919, 3.650051], [4.519394, 4.008919, 11.799809], [4.519394, 4.008919, 19.949567], [5.139182, 5.525115, 6.112318], [5.139182, 5.525115, 14.262076], [3.394318, 2.680615, 6.112318], [3.394318, 2.680615, 14.262076], [3.394318, 2.680615, 22.411834], [-0.0, -0.0, 0.0], [-0.0, -0.0, 8.149758], [-0.0, -0.0, 16.299516], [2.8445, 2.8445, 8.149758], [2.8445, 2.8445, 16.299516], [-0.0, -0.0, 4.074879], [-0.0, -0.0, 12.224637], [-0.0, -0.0, 20.374395], [2.8445, 2.8445, 4.074879], [2.8445, 2.8445, 12.224637], [2.8445, 2.8445, 20.374395], [2.901801, 5.466036, 2.037439], [2.901801, 5.466036, 10.187197], [2.901801, 5.466036, 18.336955], [5.631699, 2.621536, 2.037439], [5.631699, 2.621536, 10.187197], [5.631699, 2.621536, 18.336955], [2.787199, 0.222964, 6.112318], [2.787199, 0.222964, 14.262076], [0.057301, 3.067464, 6.112318], [0.057301, 3.067464, 14.262076], [0.057301, 3.067464, 22.411834], [1.377885, 1.538021, 24.200187], [1.355332, 1.538021, 32.230484], [1.332779, 1.538021, 40.260781], [4.139038, 1.37769, 24.635055], [4.116485, 1.37769, 32.665352], [4.093932, 1.37769, 40.695649], [4.144676, 1.37769, 0.215646], [1.538686, 4.31131, 24.203762], [1.516133, 4.31131, 32.234059], [1.49358, 4.31131, 40.264356], [4.299839, 4.150979, 24.638631], [4.277286, 4.150979, 32.668928], [4.254733, 4.150979, 40.699225], [4.305477, 4.150979, 0.219222], [0.269773, 0.010045, 26.483224], [0.24722, 0.010045, 34.513521], [0.224667, 0.010045, 42.543818], [2.552175, 2.854545, 26.370743], [2.529622, 2.854545, 34.40104], [2.507069, 2.854545, 42.431337], [1.283261, 1.46681, 28.650203], [1.260708, 1.46681, 36.6805], [1.238155, 1.46681, 44.710797], [4.211108, 1.306479, 28.215336], [4.188555, 1.306479, 36.245633], [4.166002, 1.306479, 44.27593], [1.444063, 4.382521, 28.653779], [1.42151, 4.382521, 36.684076], [1.398957, 4.382521, 44.714373], [4.37191, 4.22219, 28.218911], [4.349357, 4.22219, 36.249208], [4.326804, 4.22219, 44.279505], [5.407951, 5.678955, 22.355594], [5.385398, 5.678955, 30.385891], [5.362845, 5.678955, 38.416188], [5.340292, 5.678955, 46.446485], [3.102997, 2.834455, 30.498372], [3.080444, 2.834455, 38.528669], [3.057891, 2.834455, 46.558966], [-0.005638, 0.0, 24.419409], [-0.028191, 0.0, 32.449706], [-0.050744, 0.0, 40.480003], [2.838862, 2.8445, 24.419409], [2.816309, 2.8445, 32.449706], [2.793756, 2.8445, 40.480003], [2.8445, 2.8445, 0.0], [-0.016914, 0.0, 28.434557], [-0.039467, 0.0, 36.464854], [-0.06202, 0.0, 44.495151], [2.827586, 2.8445, 28.434557], [2.805033, 2.8445, 36.464854], [2.78248, 2.8445, 44.495151], [2.867863, 5.663764, 26.422537], [2.84531, 5.663764, 34.452834], [2.822757, 5.663764, 42.483131], [5.643084, 2.819264, 26.431429], [5.620531, 2.819264, 34.461726], [5.597978, 2.819264, 42.492023], [2.809861, 0.025236, 22.41628], [2.787308, 0.025236, 30.446577], [2.764755, 0.025236, 38.476874], [2.742202, 0.025236, 46.507171], [0.012087, 2.869736, 30.437686], [-0.010466, 2.869736, 38.467983], [-0.033019, 2.869736, 46.49828]]}, "structure_after_relaxing_A": {"symbols": ["O", "O", "O", "O", "O", "O", "O", "O", "O", "O", "O", "O", "O", "O", "O", "O", "O", "O", "O", "O", "O", "O", "O", "O", "O", "O", "O", "O", "O", "O", "O", "O", "O", "Sc", "Sc", "Sc", "Sc", "Sc", "Sc", "Sc", "Sc", "Sc", "Sc", "Sc", "La", "La", "La", "La", "La", "La", "La", "La", "La", "La", "La", "O", "O", "O", "O", "O", "O", "O", "O", "O", "O", "O", "O", "O", "O", "O", "O", "O", "O", "O", "O", "O", "O", "O", "O", "O", "O", "O", "O", "O", "O", "O", "O", "O", "O", "O", "O", "O", "O", "O", "Hf", "Hf", "Hf", "Ti", "Ti", "Ti", "Ti", "Ti", "Ti", "Ti", "Hf", "Hf", "Hf", "Pb", "Pb", "Pb", "Pb", "Pb", "Pb", "Pb", "Pb", "Pb", "Pb", "Pb", "Pb", "Pb"], "cell": [[5.689, 0.0, 0.0], [0.0, 5.689, 0.0], [-0.073297, 0.0, 48.5103]], "positions": [[1.234166, 1.667661, 48.38917], [1.169606, 1.680081, 7.72493], [1.166994, 1.680011, 15.867575], [4.014106, 1.164419, 8.574586], [4.00552, 1.155756, 16.715965], [1.608341, 4.442308, 48.41176], [1.674894, 4.524581, 7.72493], [1.674935, 4.524286, 15.877392], [4.519394, 4.008919, 8.574586], [4.517826, 4.007947, 16.726258], [0.476813, 0.150949, 2.053388], [0.549818, 0.163885, 10.187197], [0.535702, 0.163502, 18.321361], [2.371263, 2.953437, 2.01519], [2.294682, 3.008385, 10.187197], [2.313386, 2.990693, 18.326089], [1.154692, 1.698531, 4.476786], [1.169606, 1.680081, 12.649465], [1.070534, 1.758192, 20.700686], [3.991799, 1.15251, 3.665337], [4.014106, 1.164419, 11.799809], [3.998476, 1.161922, 19.951179], [1.69099, 4.541849, 4.452952], [1.674894, 4.524581, 12.649465], [1.651294, 4.503789, 20.673233], [4.534959, 3.990914, 3.669257], [4.519394, 4.008919, 11.799809], [4.517148, 3.990928, 20.003875], [5.140413, 5.524046, 6.114021], [5.139182, 5.525115, 14.262076], [3.38813, 2.681394, 6.110173], [3.394318, 2.680615, 14.262076], [3.27027, 2.843469, 22.47017], [0.004315, -0.076327, 0.024605], [0.0, 0.0, 8.149758], [-0.006693, 0.001935, 16.292991], [2.8445, 2.8445, 8.149758], [2.847343, 2.83877, 16.294708], [-0.019885, 0.005869, 4.075472], [0.0, 0.0, 12.224637], [0.007409, -0.000451, 20.343047], [2.858518, 2.846056, 4.079205], [2.8445, 2.8445, 12.224637], [2.815437, 2.817516, 20.357566], [2.858757, 5.490172, 2.017944], [2.901801, 5.466036, 10.187197], [2.889112, 5.451679, 18.332404], [5.640172, 2.645809, 2.020852], [5.631699, 2.621536, 10.187197], [5.635262, 2.62695, 18.348444], [2.78382, 0.222279, 6.103523], [2.787199, 0.222964, 14.262076], [0.05549, 3.067598, 6.106998], [0.057301, 3.067464, 14.262076], [0.034997, 3.046141, 22.361456], [1.302804, 1.611715, 24.074474], [1.355332, 1.538021, 32.230484], [1.410731, 1.497242, 40.291997], [4.106981, 1.358461, 24.612078], [4.116485, 1.37769, 32.665352], [4.214491, 1.529549, 40.680484], [4.08364, 1.361706, 0.418682], [1.506814, 4.290158, 24.141493], [1.516133, 4.31131, 32.234059], [1.420566, 4.269635, 40.262307], [4.342904, 4.108956, 24.626319], [4.277286, 4.150979, 32.668928], [4.126363, 4.305674, 40.661709], [4.3568, 4.107221, 0.47216], [0.237297, -0.08605, 26.477396], [0.24722, 0.010045, 34.513521], [0.197971, 0.116362, 42.552307], [2.569437, 2.739755, 26.359652], [2.529622, 2.854545, 34.40104], [2.554882, 2.97207, 42.458561], [1.345707, 1.382135, 28.634196], [1.260708, 1.46681, 36.6805], [1.275061, 1.500466, 44.697482], [4.217702, 1.298834, 28.239188], [4.188555, 1.306479, 36.245633], [4.282762, 1.457428, 44.330682], [1.365808, 4.294291, 28.642158], [1.42151, 4.382521, 36.684076], [1.39864, 4.414494, 44.704584], [4.353871, 4.223883, 28.241493], [4.349357, 4.22219, 36.249208], [4.244383, 4.362576, 44.347957], [5.319608, 5.53266, 22.412535], [5.39103, 5.624881, 30.386611], [5.362845, 5.678955, 38.416188], [5.4053, 5.829284, 46.467293], [3.092458, 2.760296, 30.491139], [3.080444, 2.834455, 38.528669], [3.033954, 2.955056, 46.620285], [0.004969, 0.096871, 24.416901], [-0.028191, 0.0, 32.449706], [-0.055333, -0.027768, 40.482687], [2.879754, 2.925796, 24.357089], [2.816309, 2.8445, 32.449706], [2.811087, 2.818328, 40.473589], [2.80466, 2.790783, 0.056473], [-0.0073, 0.072437, 28.445088], [-0.039467, 0.0, 36.464854], [-0.072551, -0.067601, 44.541281], [2.832241, 2.917341, 28.422024], [2.805033, 2.8445, 36.464854], [2.796423, 2.796547, 44.51944], [2.903514, 5.921104, 26.429558], [2.84531, 5.663764, 34.452834], [2.790583, 5.473094, 42.483725], [5.678118, 3.0744, 26.449739], [5.620531, 2.819264, 34.461726], [5.628167, 2.607492, 42.527665], [2.814546, 0.10422, 22.308524], [2.803923, 0.176122, 30.453168], [2.764755, 0.025236, 38.476874], [2.704436, -0.203924, 46.54132], [0.01242, 3.013065, 30.431906], [-0.010466, 2.869736, 38.467983], [-0.043069, 2.578032, 46.488961]]}}, "run_times": ["r²SCAN relaxation of a strained layer in the DFT code, 4 runs (20 atoms): 55 to 155 s each on 16 vCPUs (AMD EPYC, Intel Xeon).", "r²SCAN bands and permittivity of a strained layer in the DFT code, 2 runs (20 atoms): 57 to 95 s each on 16 vCPUs (AMD EPYC).", "r²SCAN, HSE06, dielectric-dependent hybrid and spin–orbit levels of a strained layer in the DFT code, 2 runs (20 atoms): 153 to 236 s each on 16 vCPUs (AMD EPYC, Intel Xeon).", "r²SCAN relaxation of the superlattice (120 atoms): 414 s on 16 vCPUs (AMD EPYC)."]}